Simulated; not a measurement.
{"formula": "Cu3Ag", "space_group": "C2/m", "property": "plasma frequency and Fermi velocity", "method": {"name": "r²SCAN", "program": "The DFT code and BoltzTraP2 26.3.1", "known_error": "In our tests on 28 metals, its plasma frequencies missed the measured ones by 13% in the median and were mostly too high, most of all in the magnets Fe and FeSn, at 1.7 and 2.6 times the measured."}, "notes": ["The sums over the Fermi surface are at 300 K, without spin–orbit coupling. The plasma frequency is Drude's, unscreened. All electrons are taken to have one mean free path λ, which isn't calculated. Correlations that make electrons heavier are left out."], "caution": "Some of these results are doubtful; see the notes after them.", "structure": {"cell": {"a": 9.378, "b": 2.723, "c": 8.761, "beta": 112.24}, "sites": [["Cu", "4i", 0.1068, 0, 0.1444], ["Cu", "4i", 0.1625, 0, 0.6979], ["Cu", "4i", 0.366, 0, 0.0799], ["Ag", "4i", 0.3963, 0, 0.5891]], "relaxed_in": "r²SCAN", "starting_structure": "a calculated one from the Open Quantum Materials Database"}, "values": {"plasma_frequency_eV": 7.81, "rms_fermi_velocity_1e5_m_per_s": 10.3, "resistivity_times_mean_free_path_1e-16_ohm_m2": 8.64, "lowest_plasma_frequency_eV": 7.56, "highest_plasma_frequency_eV": 8.11, "resistivity_times_mean_free_path_along_best_axis_1e-16_ohm_m2": 8.27, "resistivity_times_mean_free_path_along_worst_axis_1e-16_ohm_m2": 9.09}, "ground_state": {"method": "r²SCAN", "program": "dft", "energy_above_hull_meV_per_atom": 75, "magnetic_order": "none"}, "notes_on_the_results": {"notes": ["The plasma frequency is 8.11 eV at 14° from a, 7.74 at 14° from the normal to the ab plane and 7.56 along b, with a root mean square of 7.81. On their own k-mesh, these sums have 0.28 states per eV and atom at the Fermi level.", "The resistivity times λ is 8.27 × 10⁻¹⁶ Ω m² at 14° from a, 8.60 along b and 9.09 at 14° from the normal to the ab plane, with a harmonic mean of 8.64.", "A check of the slopes at some points suggests that the interpolation makes the plasma frequency about 3% too low.", "The remaining notes are on the crystal's structure and ground state.", "Another structure of this formula, one from OQMD in space group P4/nmm, lies 18 meV per atom below the crystal."]}, "run_times": {"this_property": ["r²SCAN single point with band energies, 27 runs (8 atoms, 540 k-points): from 11 s (bands at 205 k-points) to 28 s (bands at 928 k-points) on 16 vCPUs (AMD EPYC), summing to 8.7 min.", "BoltzTraP2, band interpolation and Boltzmann transport, 3 runs (8 atoms): from 13 s (6 bands, 205 irreducible k-points) to 20 s (7 bands, 1,499 irreducible k-points) on 4 vCPUs (Intel Xeon), summing to 49 s.", "BoltzTraP2, band interpolation and Boltzmann transport, 2 runs (8 atoms, 7 bands): 49 s (4,384 irreducible k-points) and 8.5 min (12,991 irreducible k-points) on 32 vCPUs.", "Together these used 7.3 vCPU-hours."]}}